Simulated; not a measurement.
{"material": "amorphous SiO₂/largely crystalline HfO₂ with an oxide layer of 75% Ga and 25% Nd", "family": "dipole layers between amorphous silica and largely crystalline hafnia", "design": {"dopant": "Ga", "codopant": "Nd", "share": 25}, "added_cations_1e14_per_cm2": {"Ga": 5.44, "Nd": 1.81}, "method": "Learned potentials made this structure. NEP89 quenched the two films, and PET-MAD relaxed them, and then, with every mass set to 25 u, melted the middle of the stack at 5000 K, held it at 3200 K for 4.5 ps, cooled it to 1400 K in 9 ps and then to 100 K, and relaxed it. r²SCAN in our DFT code at 500 eV (PAW, Γ point, dipole correction) then relaxed it for up to 12 steps, towards 0.12 eV/Å. Atoms tagged 0 stayed where the potentials put them, and those tagged 2 moved as one body. The undoped stacks' and crystalline oxides' values were calculated beforehand in our DFT code, with the same PAW files. A threshold shift is the vacuum step of a blank, which is the same stack with a layer of HfO₂, less this stack's. The learned potential is poor for open 4f shells, so it melted La in place of Nd, and only the DFT relaxation tells the two apart. There Nd is trivalent, with its 4f electrons held in the core, so their levels are left out of the gap.", "check_against_measurements": "This method missed its check: for six elements, differences between mean shifts were 0.32 V off, where 0.25 was allowed and predicting no change gives 0.44. That supports a large change's direction, and not its size. The other quantities are unchecked. No measured shift was compared for Ga. No measured shift was compared for Nd.", "limits": "There is no silicon channel, gate metal or fixed charge, and the layer was put at the interface by hand. The potentials have no explicit long-range electrostatics. PET-MAD's energies favour large dipoles more than r²SCAN's do, so it probably exaggerates differences between layers. The slab's free faces can set its gap. The melt's height is fixed by an assumed volume for each oxide, which the added thickness mostly repeats.", "note": "This is one small glass. Its step scatters from glass to glass by 0.6 to 1.2 V, depending on the layer, so only the mean of many is a prediction. A state's shares are as our DFT code divides it among the atoms, and another division would give other shares.", "caution": "Some of these results are doubtful; see the notes after them.", "zero_of_the_shifts": "The blank only adds HfO₂ to HfO₂, which should shift nothing, yet its vacuum step lies 0.26 ± 0.05 V from that of the stack with no layer, for an unknown cause. So the zero of these shifts is unsure by about that much, and those from the blank were mostly more negative than the measured ones. This layer's mean shift is negative from the blank and positive from the stack with no layer, so the calculation doesn't show which way it moves a threshold.", "threshold_shift_of_all_cells_V": {"mean": -0.177, "standard_error": 0.075, "cells": 128, "mean_from_the_stack_with_no_layer": 0.088}, "r2SCAN": {"vacuum_step_hafnia_less_silica_eV": -1.024, "slab_gap_eV": 3.841, "highest_filled_state_shares": {"O": 0.95, "Si": 0.01, "Hf": 0.03, "Ga": 0.01, "Nd": 0.0}, "lowest_empty_state_shares": {"O": 0.55, "Si": 0.05, "Hf": 0.03, "Ga": 0.36, "Nd": 0.01}, "threshold_shift_V": 0.57, "largest_force_left_eV_per_angstrom": 0.048, "dopants": {"Ga": {"effective_coordination_number": 3.69, "oxygen_bond_angstrom": 1.843, "share_of_its_oxygens_on_Si": 0.65, "share_of_its_oxygens_on_Hf": 0.25}, "Nd": {"effective_coordination_number": 5.73, "oxygen_bond_angstrom": 2.418, "share_of_its_oxygens_on_Si": 0.54, "share_of_its_oxygens_on_Hf": 0.54}}, "Si_O_Si_bridges": 39, "oxygens_on_one_Si": 18, "O_O_bonds": 0}, "structure_from_the_learned_potentials": {"cell_angstrom": [10.5, 10.5, 29.0], "elements": "O O Si Si Si O O O Si O O Si O O Si O Si O Si Si O O O O O Si O Si O O O O Si O Si Si O O Si O O O O Si O O O O O O Si O O Si O O O O O O Si O Si O Si Si O O O Si Si O O O O O O O Hf O O Hf O Hf O Hf Hf O Hf O Hf Hf O O Hf O O O Hf O O O O O O Hf O O Hf O O Hf O O Hf O Hf O Hf O Hf Hf Hf O Hf O Hf O O O Hf O O O O O O O O O Hf O O Hf Ga Ga Nd O O O O O Ga Ga O O Ga O O Ga Nd O O O", "tags": "11100011100110011011101000011110000000100010011110101111001111101011100022111121112122111221121122212221122111211111211112212211121212112211111211111111111111111111", "positions_angstrom": [[7.182, 6.727, 11.772], [9.46, 0.541, 10.811], [0.734, 6.44, 10.966], [5.177, 0.056, 6.902], [10.236, 8.836, 7.288], [8.065, 0.122, 8.601], [3.006, 3.217, 11.822], [1.48, 0.336, 10.67], [4.46, 3.605, 12.38], [1.141, 4.42, 7.681], [4.697, 5.555, 5.721], [2.058, 3.878, 10.724], [5.946, 2.365, 9.356], [2.021, 5.082, 5.316], [1.091, 3.98, 6.115], [3.32, 10.361, 13.093], [1.962, 10.291, 13.921], [6.965, 6.523, 6.864], [9.006, 9.943, 9.728], [6.052, 3.95, 9.514], [1.188, 6.524, 9.397], [5.476, 10.496, 8.465], [7.908, 6.939, 9.162], [4.266, 1.364, 6.503], [8.49, 2.088, 6.872], [3.159, 6.142, 5.847], [2.283, 10.496, 5.531], [5.336, 0.909, 9.794], [7.591, 9.243, 16.642], [1.441, 2.689, 9.842], [7.536, 4.334, 10.03], [9.384, 10.019, 6.492], [2.674, 8.983, 6.045], [4.204, 9.258, 6.622], [2.622, 1.268, 6.515], [8.585, 3.684, 6.528], [8.774, 4.814, 7.709], [2.877, 6.382, 7.434], [2.245, 1.297, 9.638], [6.706, 0.15, 6.295], [2.934, 7.616, 5.163], [1.292, 8.655, 6.876], [0.097, 2.35, 12.189], [8.154, 0.487, 7.023], [1.854, 2.555, 5.936], [9.879, 10.467, 15.713], [2.966, 4.696, 9.612], [1.991, 0.801, 15.206], [5.372, 4.33, 11.137], [9.471, 7.399, 7.095], [3.423, 5.547, 14.66], [7.084, 4.106, 5.937], [8.284, 8.903, 10.761], [9.105, 1.355, 15.374], [5.899, 0.254, 11.146], [1.649, 8.869, 14.768], [10.009, 3.853, 5.682], [5.543, 4.683, 8.085], [0.598, 10.405, 12.992], [9.643, 6.63, 11.065], [8.232, 7.292, 10.687], [4.738, 3.797, 19.062], [0.297, 0.828, 11.669], [2.164, 1.002, 8.075], [5.416, 7.873, 14.897], [2.068, 5.464, 8.497], [0.996, 4.878, 11.386], [3.779, 1.269, 10.062], [4.162, 4.712, 13.504], [8.352, 6.4, 7.727], [6.032, 5.204, 6.611], [10.206, 9.215, 8.868], [9.396, 3.314, 22.192], [1.891, 10.174, 21.574], [9.961, 1.733, 20.286], [7.834, 7.005, 18.559], [8.436, 1.188, 13.883], [4.118, 6.984, 14.608], [3.333, 8.574, 22.022], [5.809, 8.861, 13.666], [7.6, 4.681, 20.216], [8.426, 9.07, 18.444], [9.975, 8.658, 23.837], [5.872, 3.742, 20.765], [1.921, 1.579, 23.498], [3.102, 1.538, 21.836], [5.23, 0.321, 13.076], [5.053, 5.706, 20.941], [8.422, 1.888, 18.762], [4.15, 3.356, 21.988], [8.708, 1.395, 21.988], [3.639, 8.565, 18.144], [10.325, 8.463, 19.464], [6.832, 4.73, 22.733], [6.0, 10.34, 20.766], [6.836, 7.033, 15.007], [9.787, 7.008, 21.951], [7.234, 7.721, 23.764], [5.958, 6.594, 22.812], [7.041, 0.351, 18.685], [9.902, 10.149, 21.697], [1.526, 3.53, 21.699], [2.002, 8.626, 23.652], [4.719, 1.443, 20.213], [9.735, 7.286, 14.287], [0.648, 6.9, 23.412], [1.745, 6.79, 21.714], [2.084, 1.59, 19.889], [6.185, 7.241, 19.816], [2.38, 5.102, 19.898], [1.914, 5.005, 23.722], [3.802, 1.957, 18.48], [9.972, 3.268, 18.223], [1.427, 7.417, 12.035], [0.636, 10.362, 19.786], [5.945, 0.551, 14.941], [8.741, 5.218, 21.953], [0.127, 5.888, 18.006], [0.922, 3.441, 19.669], [2.247, 3.364, 18.013], [1.043, 6.82, 19.585], [3.045, 5.15, 22.013], [0.533, 3.362, 23.393], [6.303, 4.217, 15.231], [8.404, 8.517, 22.358], [9.917, 1.397, 23.68], [5.913, 0.011, 16.792], [10.158, 5.105, 20.242], [7.627, 8.997, 20.283], [7.401, 10.311, 22.356], [3.561, 5.222, 18.127], [9.938, 5.188, 23.733], [9.648, 0.207, 18.391], [5.418, 8.366, 21.575], [7.454, 6.853, 21.422], [2.812, 8.338, 20.033], [3.963, 6.741, 23.074], [4.329, 10.498, 22.26], [5.225, 2.332, 12.907], [7.394, 3.541, 18.104], [8.736, 5.145, 18.456], [5.339, 9.011, 19.2], [7.222, 2.003, 20.712], [0.709, 10.247, 23.286], [9.246, 2.813, 13.275], [0.977, 7.35, 13.806], [8.31, 8.928, 14.269], [9.98, 2.717, 15.076], [4.002, 0.076, 17.751], [4.9, 6.68, 18.316], [1.64, 9.747, 17.972], [3.426, 4.866, 16.14], [1.1, 10.146, 16.308], [7.28, 4.919, 11.729], [7.999, 1.642, 16.546], [8.237, 4.377, 13.211], [6.615, 3.066, 16.5], [2.368, 6.922, 17.936], [5.255, 2.034, 17.089], [7.653, 5.371, 14.984], [0.621, 4.495, 16.192], [8.846, 5.135, 16.332], [1.808, 5.782, 14.441], [4.936, 8.687, 16.27]]}, "structure_after_r2SCAN": {"cell_angstrom": [10.5, 10.5, 29.0], "elements": "O O Si Si Si O O O Si O O Si O O Si O Si O Si Si O O O O O Si O Si O O O O Si O Si Si O O Si O O O O Si O O O O O O Si O O Si O O O O O O Si O Si O Si Si O O O Si Si O O O O O O O Hf O O Hf O Hf O Hf Hf O Hf O Hf Hf O O Hf O O O Hf O O O O O O Hf O O Hf O O Hf O O Hf O Hf O Hf O Hf Hf Hf O Hf O Hf O O O Hf O O O O O O O O O Hf O O Hf Ga Ga Nd O O O O O Ga Ga O O Ga O O Ga Nd O O O", "tags": "11100011100110011011101000011110000000100010011110101111001111101011100022111121112122111221121122212221122111211111211112212211121212112211111211111111111111111111", "positions_angstrom": [[7.152, 6.727, 11.721], [9.516, 0.558, 10.778], [0.724, 6.473, 10.924], [5.177, 0.056, 6.902], [10.236, 8.836, 7.288], [8.065, 0.122, 8.601], [3.009, 3.246, 11.824], [1.56, 0.349, 10.624], [4.487, 3.659, 12.296], [1.141, 4.42, 7.681], [4.697, 5.555, 5.721], [2.05, 3.902, 10.729], [6.028, 2.374, 9.243], [2.021, 5.082, 5.316], [1.091, 3.98, 6.115], [3.41, 10.446, 12.987], [2.058, 10.364, 13.819], [6.965, 6.523, 6.864], [9.018, 9.954, 9.723], [6.095, 3.95, 9.473], [1.154, 6.523, 9.353], [5.476, 10.496, 8.465], [7.905, 6.962, 9.15], [4.266, 1.364, 6.503], [8.49, 2.088, 6.872], [3.159, 6.142, 5.847], [2.283, 10.496, 5.531], [5.393, 0.965, 9.744], [7.732, 9.324, 16.457], [1.484, 2.718, 9.808], [7.586, 4.31, 9.985], [9.384, 10.019, 6.492], [2.674, 8.983, 6.045], [4.204, 9.258, 6.622], [2.622, 1.268, 6.515], [8.585, 3.684, 6.528], [8.774, 4.814, 7.709], [2.877, 6.382, 7.434], [2.309, 1.339, 9.618], [6.706, 0.15, 6.295], [2.934, 7.616, 5.163], [1.292, 8.655, 6.876], [0.233, 2.39, 12.078], [8.154, 0.487, 7.023], [1.854, 2.555, 5.936], [9.979, 10.524, 15.533], [2.964, 4.73, 9.627], [2.08, 0.888, 15.087], [5.384, 4.326, 11.028], [9.471, 7.399, 7.095], [3.485, 5.674, 14.489], [7.084, 4.106, 5.937], [8.293, 8.926, 10.767], [9.252, 1.437, 15.197], [6.011, 0.344, 11.083], [1.769, 8.939, 14.668], [10.009, 3.853, 5.682], [5.543, 4.683, 8.085], [0.674, 10.442, 12.926], [9.629, 6.638, 11.048], [8.224, 7.317, 10.675], [4.862, 3.886, 18.832], [0.37, 0.849, 11.601], [2.164, 1.002, 8.075], [5.531, 7.953, 14.718], [2.068, 5.464, 8.497], [0.996, 4.92, 11.382], [3.849, 1.367, 10.034], [4.227, 4.848, 13.336], [8.352, 6.4, 7.727], [6.032, 5.204, 6.611], [10.206, 9.215, 8.868], [9.553, 3.397, 21.958], [2.047, 10.257, 21.339], [10.118, 1.827, 20.068], [8.001, 7.088, 18.338], [8.576, 1.268, 13.715], [4.206, 7.098, 14.438], [3.49, 8.658, 21.787], [5.932, 8.945, 13.494], [7.761, 4.763, 19.974], [8.597, 9.148, 18.244], [10.132, 8.741, 23.602], [6.025, 3.823, 20.513], [2.078, 1.662, 23.264], [3.259, 1.621, 21.601], [5.316, 0.403, 12.978], [5.21, 5.789, 20.708], [8.565, 1.991, 18.544], [4.307, 3.439, 21.753], [8.865, 1.478, 21.753], [3.788, 8.659, 17.928], [10.48, 8.541, 19.243], [6.989, 4.813, 22.498], [6.153, 10.422, 20.539], [6.951, 7.138, 14.854], [9.944, 7.091, 21.716], [7.391, 7.804, 23.529], [6.115, 6.677, 22.577], [7.2, 0.44, 18.486], [10.058, 10.232, 21.462], [1.683, 3.613, 21.464], [2.159, 8.709, 23.417], [4.868, 1.526, 19.975], [9.765, 7.429, 14.139], [0.804, 6.984, 23.177], [1.901, 6.873, 21.479], [2.232, 1.689, 19.66], [6.339, 7.318, 19.579], [2.532, 5.192, 19.668], [2.07, 5.088, 23.487], [3.929, 2.05, 18.253], [10.112, 3.35, 17.998], [1.439, 7.494, 11.93], [0.781, 10.472, 19.577], [6.151, 0.605, 14.785], [8.898, 5.301, 21.718], [0.325, 5.92, 17.791], [1.058, 3.548, 19.441], [2.356, 3.458, 17.767], [1.203, 6.909, 19.356], [3.202, 5.234, 21.778], [0.69, 3.446, 23.158], [6.435, 4.369, 15.061], [8.56, 8.6, 22.124], [10.074, 1.48, 23.446], [6.052, 0.093, 16.645], [10.308, 5.196, 20.02], [7.784, 9.076, 20.061], [7.558, 10.394, 22.122], [3.7, 5.327, 17.91], [10.094, 5.271, 23.498], [9.802, 0.303, 18.182], [5.575, 8.449, 21.34], [7.608, 6.938, 21.188], [3.0, 8.398, 19.818], [4.12, 6.824, 22.839], [4.486, 10.582, 22.025], [5.271, 2.416, 12.86], [7.524, 3.634, 17.882], [8.893, 5.234, 18.212], [5.525, 9.101, 18.943], [7.374, 2.099, 20.49], [0.866, 10.33, 23.052], [9.382, 2.9, 13.127], [1.004, 7.462, 13.705], [8.352, 9.082, 14.176], [10.144, 2.789, 14.918], [4.126, 0.17, 17.549], [5.054, 6.756, 18.089], [1.785, 9.817, 17.808], [3.502, 4.941, 15.939], [1.187, 10.194, 16.164], [7.325, 4.932, 11.655], [8.145, 1.739, 16.356], [8.366, 4.439, 13.088], [6.749, 3.158, 16.274], [2.519, 7.028, 17.711], [5.404, 2.116, 16.879], [7.817, 5.502, 14.809], [0.816, 4.506, 16.034], [9.032, 5.221, 16.121], [1.861, 5.891, 14.315], [5.071, 8.782, 16.081]]}, "notes_on_the_results": {"known_limit": "Where our DFT code holds a lanthanide's 4f shell in the core, it uses pslibrary's PAW files with an added f projector. That projector was set by agreement with VASP, so a repeat in VASP isn't wholly independent. "}, "run_times": ["melt and quench of 2 cells with the learned potential PET-MAD, 64 runs (164 atoms): 2,640 to 5,559 s each on 4 vCPUs (AMD EPYC, Intel Xeon).", "r²SCAN relaxation in our DFT code, 128 runs (164 atoms): 117 to 1,167 s each on 16 vCPUs (AMD EPYC, Intel Xeon).", "HSE06 single point in our DFT code, 4 runs (164 atoms): 481 to 775 s each on 16 vCPUs (AMD EPYC, Intel Xeon)."]}